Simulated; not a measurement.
{"formula": "Sc6Cu2O", "space_group": "P2_1/c", "property": "core-level shift in X-ray photoemission", "of": {"line": "O 1s", "reference": "IrO₂, in space group 136"}, "method": {"name": "r²SCAN without spin–orbit coupling, with a core electron lifted to the Fermi level on one atom in a supercell of 36 atoms, and the valence electrons relaxed (ΔSCF). Our own script subtracts the reference crystal's result", "program": "VASP 6.6.1", "known_error": "In our tests on 43 lines of metals it missed the measured shifts by 0.3 eV on average, and Pd's and Pt's in intermetallics were about 0.6 too high."}, "notes": ["A positive shift is a higher binding energy than the reference's. The initial-state part is from the level's depth in the ground state, and the screening part is positive where the hole is screened less well than in the reference. Satellites, vibrations and surfaces are left out.", "The level's depth is from the crystal's own cell, and the screening part from two runs of the supercell with the same settings, with the hole and without. There the hole's atom is a species of its own, and the others may have softer PAW files.", "The reference was calculated at its measured structure.", "The remaining notes are on the crystal's structure and ground state.", "r²SCAN binds monovalent Cu in oxides too weakly against divalent Cu and the metal, by about 0.1 eV for each Cu atom in our test against measurement. So it makes Cu₂O unstable against CuO and Cu, though the real one is stable.", "r²SCAN puts Cu's and Ag's filled d levels too high, so such a compound's gap is typically 0.6 to 1.1 eV too narrow, and can close."], "structure": {"cell": {"a": 6.027, "b": 6.212, "c": 10.577, "beta": 124.21}, "sites": [["Sc", "4e", 0.1384, 0.0175, 0.2461], ["Sc", "4e", 0.2701, 0.7194, 0.0552], ["Sc", "4e", 0.3363, 0.2174, 0.0548], ["Cu", "4e", 0.2745, 0.0421, 0.7518], ["O", "2a", 0, 0, 0]], "relaxed_in": "r²SCAN", "starting_structure": "a calculated one from the Alexandria database"}, "values": {"binding_energy_from_the_fermi_level_eV": 531.59, "binding_energy_shift_eV": 1.59, "initial_state_part_eV": 0.88, "screening_part_eV": 0.72, "counted_from": "the Fermi level", "reference_counted_from": "the Fermi level"}, "ground_state": {"method": "r²SCAN", "program": "our DFT code", "energy_above_hull_meV_per_atom": 20, "magnetic_order": "none"}, "run_times": {"this_property": ["VASP, r²SCAN ground state with its core levels, 2 runs: 61 s (6 atoms, 1,408 k-points) and 8.6 min (18 atoms, 280 k-points) on 16 vCPUs.", "VASP, r²SCAN ΔSCF core-level binding energy from a ground state and a core-hole run, 2 runs: 14 min (36 atoms, 36 k-points) and 15 min (48 atoms, 75 k-points) on 16 vCPUs.", "Together these used 10 vCPU-hours.", "Its runs, timed or not, include those on its reference."]}}